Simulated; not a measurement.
{"series": "Ions by the loss of PH3 from BClₙ(PH3), in the gas", "what_changes": "the number of Cl ligands, n", "about": "These values are gathered from the members' own records, and the series may have further members that aren't given here. A pair of members is compared in the methods that have both. The methods disagree on it if two put it in opposite orders, each by more than any stated margin, and it's otherwise too close to tell if one is within that margin. Signs are counted likewise. A percentage is null where the mean size is within the margin. Agreement between methods doesn't show that they're right.", "quantities": [{"quantity": "the threshold at 0 K of dissociative ionisation, in eV", "methods_and_checks": ["A threshold is the least energy that an electron has to bring for the parts at rest, with no barrier or resonance calculated, and a negative one means that the step gives out energy. Single points in PySCF, in a triple-zeta basis with diffuse functions (quadruple zeta for CCSD(T)), on ωB97X-D3(BJ) structures, with a shared spin–orbit shift and, unless the value is vertical, zero-point energy. A member may never have been made. Each ion has the lowest form that any start reached. Other isomers weren't searched for, and may lie lower. The check that follows covers only the members that are marked as within it. On 16 measured thresholds of dissociative ionisation (of halomethanes, three hydrides and three carbonyls), ωB97M-V is off by a mean of 0.25 eV (2.1%), which passes the limit of 3% that was set beforehand, as do its trends."], "members": [{"member": "e⁻ + B(PH3) → B⁺ + PH3 + 2 e⁻", "note": "The methods disagree on the spin of B(PH3): the quartet is lower in r²SCAN-D4, by up to 0.05 eV. The relaxed B(PH3) is taken as the doublet in every method.", "ωB97M-V": 8.63, "PBE0-D3(BJ)": 9.34, "r²SCAN-D4": 9.51, "B2GP-PLYP-D3(BJ)": 8.86, "CCSD(T)": 8.61}, {"member": "e⁻ + BCl(PH3) → BCl⁺ + PH3 + 2 e⁻", "note": "BCl(PH3) has its PH3 only loosely held, 3.0 Å from B at the nearest, with no true bond. The methods disagree on the spin of BCl(PH3): the triplet is lower in PBE0-D3(BJ) and r²SCAN-D4, by up to 0.23 eV. The relaxed BCl(PH3) is taken as the singlet in every method.", "ωB97M-V": 9.95, "PBE0-D3(BJ)": 9.81, "r²SCAN-D4": 9.64, "B2GP-PLYP-D3(BJ)": 9.78, "CCSD(T)": 10.0}, {"member": "e⁻ + BCl2(PH3) → BCl2⁺ + PH3 + 2 e⁻", "ωB97M-V": 8.04, "PBE0-D3(BJ)": 8.47, "r²SCAN-D4": 8.41, "B2GP-PLYP-D3(BJ)": 8.17, "CCSD(T)": 8.14}, {"member": "e⁻ + BCl3(PH3) → BCl3⁺ + PH3 + 2 e⁻", "ωB97M-V": 11.58, "PBE0-D3(BJ)": 11.57, "r²SCAN-D4": 11.37, "B2GP-PLYP-D3(BJ)": 11.67, "CCSD(T)": 11.75}], "agreement": {"margin": 0.05, "all methods": {"on_each_member's_sign": {"agree": 4, "disagree": 0}, "on_each_pair's_order": {"agree": 6, "disagree": 0}}, "PBE0-D3(BJ) against ωB97M-V": {"on_each_member's_sign": {"agree": 4, "disagree": 0}, "on_each_pair's_order": {"agree": 6, "disagree": 0}, "mean_difference": 0.248, "mean_absolute_difference_as_percent_of_the_mean_size": 3.4, "mean_absolute_difference_in_changes_between_members_as_percent_of_their_mean_size": 25.0}, "r²SCAN-D4 against ωB97M-V": {"on_each_member's_sign": {"agree": 4, "disagree": 0}, "on_each_pair's_order": {"agree": 6, "disagree": 0}, "mean_difference": 0.183, "mean_absolute_difference_as_percent_of_the_mean_size": 4.6, "mean_absolute_difference_in_changes_between_members_as_percent_of_their_mean_size": 34.8}, "B2GP-PLYP-D3(BJ) against ωB97M-V": {"on_each_member's_sign": {"agree": 4, "disagree": 0}, "on_each_pair's_order": {"agree": 6, "disagree": 0}, "mean_difference": 0.07, "mean_absolute_difference_as_percent_of_the_mean_size": 1.6, "mean_absolute_difference_in_changes_between_members_as_percent_of_their_mean_size": 10.4}, "CCSD(T) against ωB97M-V": {"on_each_member's_sign": {"agree": 4, "disagree": 0}, "on_each_pair's_order": {"agree": 6, "disagree": 0}, "mean_difference": 0.075, "mean_absolute_difference_as_percent_of_the_mean_size": 0.9, "mean_absolute_difference_in_changes_between_members_as_percent_of_their_mean_size": 5.2}}}, {"quantity": "the threshold at 0 K of dissociative attachment, with the electron on what remains, in eV", "methods_and_checks": ["A threshold is the least energy that an electron has to bring for the parts at rest, with no barrier or resonance calculated, and a negative one means that the step gives out energy. Single points in PySCF, in a triple-zeta basis with diffuse functions (quadruple zeta for CCSD(T)), on ωB97X-D3(BJ) structures, with a shared spin–orbit shift and, unless the value is vertical, zero-point energy. A member may never have been made. Each ion has the lowest form that any start reached. Other isomers weren't searched for, and may lie lower. Thresholds of attachment aren't checked against measurements."], "members": [{"member": "e⁻ + B(PH3) → B⁻ + PH3", "note": "The methods disagree on the spin of B(PH3): the quartet is lower in r²SCAN-D4, by up to 0.05 eV. The relaxed B(PH3) is taken as the doublet in every method.", "ωB97M-V": 0.06, "PBE0-D3(BJ)": 0.23, "r²SCAN-D4": 0.18, "B2GP-PLYP-D3(BJ)": 0.18, "CCSD(T)": 0.12}, {"member": "e⁻ + BCl(PH3) → BCl⁻ + PH3", "note": "BCl(PH3) has its PH3 only loosely held, 3.0 Å from B at the nearest, with no true bond. The methods disagree on the spin of BCl(PH3): the triplet is lower in PBE0-D3(BJ) and r²SCAN-D4, by up to 0.23 eV. The relaxed BCl(PH3) is taken as the singlet in every method.", "ωB97M-V": 0.14, "PBE0-D3(BJ)": -0.02, "r²SCAN-D4": -0.1, "B2GP-PLYP-D3(BJ)": 0.11, "CCSD(T)": 0.13}, {"member": "e⁻ + BCl2(PH3) → BCl2⁻ + PH3", "ωB97M-V": -0.59, "PBE0-D3(BJ)": -0.14, "r²SCAN-D4": -0.16, "B2GP-PLYP-D3(BJ)": -0.36, "CCSD(T)": -0.64}, {"member": "e⁻ + BCl3(PH3) → BCl3⁻ + PH3", "ωB97M-V": -0.24, "PBE0-D3(BJ)": -0.25, "r²SCAN-D4": -0.42, "B2GP-PLYP-D3(BJ)": -0.2, "CCSD(T)": -0.29}], "agreement": {"margin": 0.05, "all methods": {"on_each_member's_sign": {"agree": 3, "disagree": 1}, "on_each_pair's_order": {"agree": 4, "disagree": 2}}, "PBE0-D3(BJ) against ωB97M-V": {"on_each_member's_sign": {"agree": 3, "disagree": 0, "too_close_to_tell": 1}, "on_each_pair's_order": {"agree": 4, "disagree": 2}, "mean_difference": 0.112, "mean_absolute_difference_as_percent_of_the_mean_size": 76.7, "mean_absolute_difference_in_changes_between_members_as_percent_of_their_mean_size": 80.7}, "r²SCAN-D4 against ωB97M-V": {"on_each_member's_sign": {"agree": 3, "disagree": 1}, "on_each_pair's_order": {"agree": 4, "disagree": 2}, "mean_difference": 0.0325, "mean_absolute_difference_as_percent_of_the_mean_size": 94.2, "mean_absolute_difference_in_changes_between_members_as_percent_of_their_mean_size": 92.8}, "B2GP-PLYP-D3(BJ) against ωB97M-V": {"on_each_member's_sign": {"agree": 4, "disagree": 0}, "on_each_pair's_order": {"agree": 5, "disagree": 1}, "mean_difference": 0.09, "mean_absolute_difference_as_percent_of_the_mean_size": 40.8, "mean_absolute_difference_in_changes_between_members_as_percent_of_their_mean_size": 34.5}, "CCSD(T) against ωB97M-V": {"on_each_member's_sign": {"agree": 4, "disagree": 0}, "on_each_pair's_order": {"agree": 5, "disagree": 0, "too_close_to_tell": 1}, "mean_difference": -0.0125, "mean_absolute_difference_as_percent_of_the_mean_size": 16.5, "mean_absolute_difference_in_changes_between_members_as_percent_of_their_mean_size": 14.9}}}]}